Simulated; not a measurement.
{"formula": "Ca3Al2O6", "space_group": "I4/mmm", "property": "point defect", "of": {"defect": "Ho on Ca's site", "site": ["Ca", "2a", 0, 0, 0]}, "method": {"name": "r²SCAN supercell at one k-point, searched from several starting structures in PBEsol, relaxed in VASP, given its energies by single points in our DFT code, corrected for its size, and set against HSE06's band edges, with the 4f electrons of Ho held in the core, as many as Ho³⁺ has", "program": "VASP 6.6.1 for the supercells' structures, with our DFT code for their energies, our DFT code for the band edges and the permittivity, and pydefect 0.10.1 for the correction", "known_error": "This sort of defect wasn't checked systematically, but donors' levels deeper than 0.1 eV were 0.4 eV from measured ones on average, and anion vacancies' 0.6 eV; any level at which the 4f shell of Ho gains or loses an electron is missing, and so is any charge that needs one; formation energies were 0.5 eV off for Schottky and Frenkel pairs, nearly all in halides, and a like calculation of neutral oxygen vacancies was 0.8 eV off. All those tests but the oxygen vacancies' had VASP's energies for the supercells, and not our DFT code's. The cells weren't relaxed again in our DFT code, which would usually change the energies only slightly."}, "notes": ["Each charge's spin was chosen at a k-point that splits degenerate levels, and in PBEsol unless another came close there, so a higher one may be the true one. Only the nearest neighbours are listed, so longer bonds may be left out. HSE06 often makes so wide a gap too narrow, by a few tenths of an eV or, in the widest, by over 2 eV, so levels may lie further from one edge or both than is given, and one just inside the true gap may be missed. The edges' error also passes into the formation energies of charged states, and of those with a shallow or localised carrier.", "The remaining notes are on the crystal's structure and ground state.", "The gap in r²SCAN is typically 20 to 30% too narrow, by our tests."], "caution": "Some of these results are doubtful; see the notes after them.", "structure": {"cell": {"a": 3.655, "c": 18.892}, "sites": [["Ca", "2a", 0, 0, 0], ["Ca", "4e", 0, 0, 0.1829], ["Al", "4e", 0, 0, 0.3975], ["O", "4e", 0, 0, 0.3031], ["O", "8g", 0, 0.5, 0.0832]], "relaxed_in": "r²SCAN", "starting_structure": "a calculated one from the Open Quantum Materials Database"}, "values": {"host_band_gap_eV": 4.21, "stable_charges": null, "transition_levels": [{"charges": "+1/0", "above_valence_band_eV": null, "below_conduction_band_eV": null}], "formation_energy_with_fermi_level_at_valence_band_top_eV": {"+1": -3.16, "0": null}, "formation_energy_with_fermi_level_in_mid_gap_eV": -1.05, "growth_for_these_energies": {"favours_the_defect": "most", "chemical_potentials_from_elements_at_0_K_eV": {"Ho": -1.63, "Ca": -0.88}, "in_equilibrium_with": ["the phases into which the crystal would decompose, in its place", "solid CaO from the Materials Project", "solid Ca₂Al₂O₅ from the Materials Project", "solid CaAl₂ from the Materials Project", "solid Ho₃Al₅O₁₂ from the Materials Project"]}}, "ground_state": {"method": "r²SCAN", "program": "our DFT code", "energy_above_hull_meV_per_atom": 42, "magnetic_order": "none"}, "notes_on_the_results": {"notes": ["Charges from +1 to −3 were calculated, in a supercell of 99 atoms whose images lie 11.0 Å apart. There, at one mean-value k-point, away from Γ, VASP relaxed 19 defect structures with PBEsol, and then, with r²SCAN, the best at each charge that the defect held. A relaxation stops, often at its first step in the second functional, once it is predicted to gain under 4 meV more in the first or 8 meV in the second, and that gain is counted. One that runs out of steps may have up to 50 meV left. The size correction (after Kumagai and Oba) uses a static permittivity of 12.1 to 17.3 by axis. Of two sites it is on the one that is lowest at a charge of +1, by 0.33 eV in PBEsol. Its other charges were started only there, and on another site its levels may differ.", "Aligned by the mean electrostatic potential, HSE06's valence-band top lies 0.82 eV below r²SCAN's, and its conduction-band bottom 0.18 eV above r²SCAN's, whose gap is 3.21 eV with the supercell's settings. Unless it is said below, a deep level stays put while those edges move, so its depth changes by that edge's shift.", "The formation energies and levels are from single points in our DFT code with r²SCAN, at the same k-point, on the structures that VASP relaxed: the perfect cell's and the defect's at charges of +1, 0, −1, −2 and −3. The elements' energies are our DFT code's too, as the chemical potentials are. The structures, the spins, the orbitals that decide which states count, the trapped electron's binding and the relaxation that follows a capture are VASP's. So are r²SCAN's own gap and band edges above. Our DFT code holds the 4f electrons of Ho in the core too, with an f projector that was set by agreement with VASP.", "The level (+1/0) isn't settled: at a charge of 0, the search for a trapped electron found only one that has at most a quarter of its orbital on any one atom, and whose depth this method can't give. Such a carrier can still be a small polaron that one atom shares with its neighbours. By r²SCAN or r²SCAN+rVV10, with the self-interaction taken out, most that we examined had over two thirds of their orbital on seven atoms. Whatever that state's energy, the charges +1 and −1 cross 3.77 eV above the valence-band top and 0.43 eV below the conduction-band bottom, so the donor level is at least that deep.", "At a charge of +1, it has 8 O at 2.34 Å, where Ca had 8 O at 2.41 Å. At a charge of −1, with two unpaired electrons, it has 8 O at 2.38 Å, where Ca had 8 O at 2.41 Å. At a charge of −2, with one unpaired electron, it has 8 O at 2.38 to 2.48 Å, where Ca had 8 O at 2.41 Å.", "These energies put the crystal 42 meV per atom above its competing phases of other formulas, so it is taken as level with them, which narrows the chemical potentials' range or fixes them.", "The following capture's numbers are only for information, and aren't settled, since the energy of one of its two charges isn't. At a charge of −2 the defect can capture a hole from the valence-band top, which frees 4.00 eV. The atoms then move, by 3.5 amu^½ Å in mass-weighted distance, and give 0.99 eV to phonons, so the emission peaks at 3.01 eV. Of that relaxation, 0.38 eV is the correction for the cell's size, mostly for the ions' polarisation beyond it. The motion and its forces are only those within the cell. By the forces that set off that motion, the phonons' mean energy is 78 meV, and so the Huang–Rhys factor is 13. That makes the band 0.65 eV wide at half its height in the cold, and 0.69 eV at 300 K. The two states' parabolas cross 2.3 eV up, which is the classical barrier to capture without light. Any error in HSE06's gap passes into these energies.", "The spin isn't settled, since with no unpaired electrons the charge of −1 lies only about 0.02 eV higher than with two. The 4f electrons of Ho are held in the core, so any band edge, level or trapping that they would bring is left out.", "These further numbers aren't settled. A state at a charge of 0 isn't counted, since a carrier might trap itself more deeply. If it is counted, then by r²SCAN's own states, at +1, 0, −1, −2 and −3, (+1/0) lies 0.61 eV below the conduction-band bottom, and (0/−1) lies 0.25 eV below the conduction-band bottom. At a charge of 0 the search for a trapped electron found one that is bound by 0.95 eV, but only 22% of it lies on its leading atom. The distortion that traps the electron costs 1.44 eV, so that its light would peak at 1.82 eV.", "Whether a charge more negative than 0 is stable isn't known, since that turns on an energy that this method can't give.", "These numbers aren't settled, and are only for information. The charges that came out stable are +1, −1 and −2. With the Fermi level at the valence-band top, the formation energy came out at 1.01 eV or less at a charge of 0, 4.39 eV at −1, 8.39 eV at −2 and 12.76 eV at −3. A bound isn't a run's energy, but that of the next charge with a weakly bound carrier added. Counted from the valence-band top, the runs put the level (+1/−1) at 3.77 eV and the level (−1/−2) at 4.00 eV.", "O₂ is taken as no richer than at 1000 K and 1 bar, and all else is at 0 K. With the Fermi level less than 3.16 eV above the valence-band top its energy is below zero, so it would form until it had pushed the Fermi level back."]}, "run_times": {"this_property": ["Our DFT code, r²SCAN single point, 2 runs: 6 s (11 atoms, 100 k-points) and 22 s (99 atoms, 1 k-point) on 4 vCPUs (Intel Xeon).", "Our DFT code, r²SCAN single point, 5 runs (99 atoms, 1 k-point): from 23 s (charged cell) to 45 s (spin-polarised) on 16 vCPUs (Intel Xeon), summing to 3.0 min.", "Our DFT code, HSE06 single point with band energies (11 atoms, 49 k-points, bands at 1 k-point): 10 s on 16 vCPUs (AMD EPYC).", "Our DFT code, r²SCAN single point with band energies (11 atoms, 144 k-points, bands at 4 k-points): 5 s on 4 vCPUs (Intel Xeon 6975P-C).", "Our DFT code, r²SCAN DFPT Γ-point phonons, permittivity and Born charges with their ground state (11 atoms, 100 k-points, further k-points of its own for the field's response): 15 s on 16 vCPUs (AMD EPYC).", "pydefect, finite-size charge corrections, 28 runs: 1 to 3 s each on 4 vCPUs, summing to 61 s.", "Its runs, timed or not, include those on the perfect crystal, and any on an element, but not those behind its hull of competing phases."]}}